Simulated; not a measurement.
{"formula": "La2SiP4", "space_group": "P2_1/m", "property": "plasma frequency and Fermi velocity", "method": {"name": "r²SCAN", "program": "The DFT code and BoltzTraP2 26.3.1", "known_error": "In our tests on 28 metals, its plasma frequencies missed the measured ones by 13% in the median and were mostly too high, most of all in the magnets Fe and FeSn, at 1.7 and 2.6 times the measured."}, "notes": ["BoltzTraP2 interpolated the bands from 3540 irreducible k-points. The sums over the Fermi surface are at 300 K, without spin–orbit coupling. The plasma frequency is Drude's, unscreened. All electrons are taken to have one mean free path λ, which isn't calculated. Correlations that make electrons heavier are left out."], "caution": "Some of these results are doubtful; see the notes after them.", "values": {"plasma_frequency_eV": 3.43, "rms_fermi_velocity_1e5_m_per_s": 8.28, "resistivity_times_mean_free_path_1e-16_ohm_m2": 37.6, "lowest_plasma_frequency_eV": 0.25, "highest_plasma_frequency_eV": 5.92, "resistivity_times_mean_free_path_along_best_axis_1e-16_ohm_m2": 12.7, "resistivity_times_mean_free_path_along_worst_axis_1e-16_ohm_m2": null}, "structure": {"cell": {"a": 7.072, "b": 5.505, "c": 8.675, "beta": 107.46}, "sites": [["La", "2e", 0.2248, 0.25, 0.4378], ["La", "2e", 0.2633, 0.25, 0.937], ["Si", "2e", 0.7623, 0.25, 0.8079], ["P", "2e", 0.9197, 0.25, 0.0705], ["P", "2e", 0.9345, 0.25, 0.6316], ["P", "4f", 0.5027, 0.5211, 0.7384]], "relaxed_in": "r²SCAN", "starting_structure": "a calculated one from the Alexandria database"}, "ground_state": {"method": "r²SCAN", "program": "dft", "energy_above_hull_meV_per_atom": 96, "magnetic_order": "none"}, "notes_on_the_results": {"notes": ["The plasma frequency is 5.92 eV along b, 0.41 at 8° from c and 0.25 at 8° from the normal to the bc plane, with a root mean square of 3.43. On their own k-mesh, these sums have 0.15 states per eV and atom at the Fermi level.", "The resistivity times λ is 12.7 × 10⁻¹⁶ Ω m² along b, 1600 at 7° from c and 4900 at 7° from the normal to the bc plane, with a harmonic mean of 37.6. A product of over 999 isn't given as a value, since it is only rough, and the k-mesh's noise can make it far too low.", "Its free electrons move almost only along one direction. Such a metal often opens a gap by a Peierls distortion, which needs a larger cell or less symmetry than the relaxation allows."]}, "run_times": {"this_property": ["r²SCAN single point with band energies, 11 runs (14 atoms, 144 k-points): from 17 s (bands at 320 k-points) to 1.7 min (bands at 1,284 k-points) on 16 vCPUs, summing to 9.8 min.", "BoltzTraP2, band interpolation and Boltzmann transport, 4 runs (14 atoms, 5 bands): from 2 s (189 irreducible k-points) to 8 s (1,284 irreducible k-points) on 4 vCPUs (AMD EPYC), summing to 16 s.", "BoltzTraP2, band interpolation and Boltzmann transport (14 atoms, 5 bands, 3,540 irreducible k-points): 47 s on 32 vCPUs (AMD EPYC).", "Together these used 3.0 vCPU-hours."]}}